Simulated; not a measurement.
{"formula": "RbMnF3", "space_group": "Pm-3m", "property": "the electronic and static permittivities, Born charges and optical vibrations at Γ", "method": {"name": "the dielectric response, starting from the crystal as relaxed in PBE0", "program": "our DFT code", "run_in": "PBE0", "as_run": ["Our DFT code calculated the response to a field and the vibrations at Γ by perturbation theory in PBE0, for the relaxed crystal, in its magnetic order. The force constants come from a coarser k-mesh than usual, on which soft polar vibrations come out too soft."], "by_quantity": ["birefringence: PBE0, of the electrons alone, at long wavelengths; in size", "refractive index: PBE0, of the electrons alone, at long wavelengths"], "in_general": "Perturbation theory gives the electronic permittivity and, except in most magnets, the Born charges. Where it can't take the ground state's functional, another stands in. Harmonic vibrations give the ions' part. Against measurements, r²SCAN's electronic permittivity was typically 5% off (HSE06's 2%), at worst 31% high or 66% low, and the top frequency 3%. Across 120 crystals, r²SCAN's static permittivity was typically 4% off below 20, and 21% above. Our DFT code gives the electrons' response and force constants. A repeat uses VASP. Our own scripts take slopes where runs give only forces or Berry phases, impose symmetry and sum rules, find the modes, and apply Gonze and Lee's formulas."}, "notes": ["Our DFT code calculated the response to a field and the vibrations at Γ by perturbation theory in PBE0, for the relaxed crystal, in its magnetic order. The force constants come from a coarser k-mesh than usual, on which soft polar vibrations come out too soft."], "values": {"electronic_permittivity": 2.25, "static_permittivity": 8.6, "refractive_index": 1.5, "birefringence": 0, "lowest_optical_vibration_at_Γ_in_cm⁻¹": 101, "highest_vibration_at_Γ_without_the_longitudinal_shift_in_cm⁻¹": 358, "highest_vibration_at_Γ_with_the_longitudinal_shift_in_cm⁻¹": 447}, "structure": {"cell": {"a": 4.256}, "sites": [["Rb", "1a", 0, 0, 0], ["Mn", "1b", 0.5, 0.5, 0.5], ["F", "3c", 0, 0.5, 0.5]], "relaxed_in": "PBE0", "starting_structure": "a calculated one from the Materials Project"}, "notes_on_the_results": {"notes": ["Electronic permittivity ε∞, with the ions held: 2.25. Well below the gap and above the vibrations, the mean gives a refractive index of 1.500.", "Born charges in e, as means over directions: Rb +1.24, Mn +2.38, F −1.21 (principal values −1.74, −0.94 and −0.94).", "Static permittivity, with the ions free and the cell held: 8.59. Of the 6.34 that the ions add to the mean, 3.03 comes from the vibration at 190 cm⁻¹ (kinetic energy 58% F and 42% Mn), 2.49 from that at 101 cm⁻¹ (57% Rb, 25% F and 19% Mn) and 0.81 from that at 358 cm⁻¹ (88% F and 12% Mn). The polar vibrations' mean frequency, weighted by what each adds and taken over inverse squares, is 137 cm⁻¹.", "Optical vibrations at Γ, without the longitudinal shift, in cm⁻¹: 101* (×3), 146 (×3), 190* (×3), 358* (×3). Those marked * are infrared-active. The lowest one's kinetic energy is 57% Rb, 25% F and 19% Mn, and the highest one's 88% F and 12% Mn. With the field that a long polar wave brings, the highest frequency in any direction is 447 cm⁻¹, and that vibration's kinetic energy is 74% F and 25% Mn."]}, "run_times": {"this_calculation": ["Our DFT code, PBE0 DFPT Γ-point phonons with their ground state (10 atoms, 3×3×3 k-mesh, spin-polarised): 2.8 min on 16 vCPUs (AMD EPYC).", "Our DFT code, PBE0 single point (10 atoms, 16 k-points, spin-polarised): 12 s on 16 vCPUs (Intel Xeon).", "Our DFT code, PBE0 DFPT permittivity and Born charges with their ground state (10 atoms, 16 k-points, spin-polarised): 24 s on 16 vCPUs (AMD EPYC).", "Together these used 54 vCPU-minutes."]}}